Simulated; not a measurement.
{"fragment": "Cu(P(CH3)3)", "formula": "CuPC3H9", "face": "θ-CuAl₂(001)", "about": "Part of a network of reactions for the thermal atomic layer deposition of CuAl2 on itself. The slab was cut from the crystal at rev-vdW-DF2's lattice (a = 6.044, c = 4.870 Å), and is 7.1 Å thick, with its lowest 55% of atoms held and Al outermost. In rev-vdW-DF2 it had the lowest surface energy of 29 endings of 9 low-index faces that aren't polar, each in its smallest cell, at chemical potentials midway between those of the film's equilibria with its two neighbouring solids. In rev-vdW-DF2's tests of this slab with Cl, CO and an adatom, a finer k-mesh than the energies' moved an energy of adsorption by up to 0.07 eV (5.8%), a wider cell (where the site was the same) by 0.02 eV (1.8%), and more held layers by 0.10 eV (8.0%), where the percentages are of those energies' mean size. The film is taken to be this form of the crystal, though it may grow in another, or be amorphous.", "method": "Plane-wave PAW DFT. rev-vdW-DF2 made the structures and vibrations, from starts that learned potentials proposed, and r²SCAN+rVV10, optB88-vdW and RPBE are single points on those structures. optB88-vdW is close kin to rev-vdW-DF2, so their agreement shows little, and RPBE has no dispersion, so it binds large fragments too weakly. A star marks what is adsorbed. Each fragment is alone in its cell on a clean face, where a film that grows is crowded and rough. Energies are electronic, with no zero-point energy unless they say so. The slab is Al64Cu24, with its lowest 48 atoms held, in a cell of 1.46 nm² by 25 Å, with a dipole correction. Its k-mesh is 3×3 for structures and 3×3 for energies, which are extrapolated from a Gaussian smearing of 0.2 eV. Each energy had a search for lower electronic states. rev-vdW-DF2's also tested for a magnet, and the other methods have spin only where it found one. Free molecules and solids were relaxed in rev-vdW-DF2 too, in cells and meshes of their own, and each method has one cutoff for them and the slab. Atoms count as bonded within 1.22 times the sum of their covalent radii plus 0.1 Å, and hollows of different stacking aren't told apart. Wavenumbers are with the slab held still, so by the reduced mass the stretch of a bond to one of its atoms is too low, by up to about half where that atom is much the lighter.", "search": "The learned potential PET-MAD relaxed 112 starts, which were made by docking it at random sites. It then tried 96 changes to the lowest. Another learned potential relaxed 144 more starts. DFT relaxed 5 of the proposed structures.", "known_errors": ["Against 9 binding energies of H, O and small molecules on Ru, Rh and Ir, derived from measurements, the mean absolute error was 0.33 eV (29% of the mean size) in rev-vdW-DF2, 0.49 (43%) in r²SCAN+rVV10, 0.33 (29%) in optB88-vdW and 0.29 (25%) in RPBE. In rev-vdW-DF2, all of them were too strong. RPBE's error is mostly that of NH₃ and two alkanes, which it binds too weakly or not at all. In rev-vdW-DF2, 7 differences between them of over 0.2 eV (0.61 on average) were 25% off, and 100% had the right sign. So rev-vdW-DF2 missed our pass mark (0.2 eV and 25%, with differences under 50% off and 85% right in sign). Trends between faces are barely tested. No measured case had a halogen, a precursor or a large ligand, or was on Mo or a compound.", "In all 26 whole reactions that were checked against tabulated enthalpies (of metal halides, carbonyls and RuO₄), all four methods put the way from the gaseous precursor to the film too far uphill, by a mean 1.6 to 1.9 eV a molecule (47% to 57% of the mean size). Their spread doesn't show this error, and how it's shared among the steps is unknown.", "A random 75 early fragments were searched again, about three times as hard and from another seed. In rev-vdW-DF2 that found a state over 0.1 eV lower (3% of a mean formation energy) in 6 of them, by at most 0.8 eV. The larger ones among them had had about 50 to 65 starts on PET-MAD, where later ones have 112."], "first_starts_that_became_something_else_on_PET-MAD": {"Cu* + P(CH3)3*": 2}, "formation_energy_eV": {"reaction": "Cu(solid) + 3 CH4(g) + PH3(g) → Cu(P(CH3)3)* + 3 H2(g)", "rev-vdW-DF2": 0.05, "r²SCAN+rVV10": 0.09, "optB88-vdW": 0.03, "RPBE": 0.85, "range": "0.82 eV, 322% of their mean size (0.06 eV without RPBE)", "signs": "too near zero to tell"}, "in_rev-vdW-DF2": {"bonded": "Cu to 4 Al and 1 Cu", "bonds_to_the_slab_Å": {"Cu1–Cu(s)": [2.34], "Cu1–Al(s)": [2.54, 2.54, 2.55, 2.55]}, "own_bonds_Å": {"Cu1–P6": 2.19, "C2–P6": 1.83, "P6–C7": 1.83, "P6–C11": 1.83}, "bader_charge_e": -0.56, "bader_charges_e": {"Cu1": -0.78, "C2": -0.53, "P6": 1.58, "C7": -0.53, "C11": -0.53}, "work_function_eV": {"clean": 4.06, "with_it": 3.23}, "d_band_centre_of_the_bonded_atoms_when_clean_eV": -3.8, "largest_move_of_a_slab_atom_Å": 0.15, "wavenumbers_cm-1": "21 29 31 109 109 113 161 161 188 211 216 241 243 244 358 649 711 712 771 828 829 933 934 939 1267 1268 1288 1394 1404 1404 1410 1411 1424 2937 2938 2940 3021 3021 3023 3030 3033 3035", "poses_and_their_eV_above_it_on_the_structures_mesh": [["Cu to 4 Al and 1 Cu", 0.0], ["Cu to 4 Al and 2 Cu", 0.26]], "structure_Å": "Cu1 0.00 0.00 1.24; C2 -1.27 -0.98 4.23; H3 -2.22 -0.49 3.97; H4 -1.31 -2.01 3.85; H5 -1.15 -1.00 5.33; P6 0.11 -0.10 3.42; C7 0.14 1.52 4.28; H8 1.00 2.10 3.93; H9 0.20 1.39 5.38; H10 -0.78 2.08 4.03; C11 1.59 -0.95 4.09; H12 1.59 -0.95 5.19; H13 2.49 -0.44 3.72; H14 1.61 -1.98 3.72; Cu(s) -0.01 0.01 -1.09; Al(s) -2.07 -0.95 0.11; Al(s) -0.99 2.06 0.13; Al(s) 0.95 -2.07 0.09; Al(s) 2.05 0.99 0.12"}, "run_times": ["a search for a fragment's poses with the learned potential PET-MAD (102 atoms): 933 s on 16 vCPUs (AMD EPYC).", "relaxations with a learned potential, and not DFT (102 atoms): 21 s on one shared H100.", "rev-vdW-DF2 relaxation of a slab, 5 runs (102 atoms): 257 to 847 s each on 32 vCPUs (AMD EPYC, Intel Xeon).", "rev-vdW-DF2 relaxation of a slab (88 atoms): 45 s on 16 vCPUs (AMD EPYC).", "rev-vdW-DF2 single point on a slab, with a search for lower electronic states, 3 runs (88 to 102 atoms): 29 to 333 s each on 16 vCPUs (AMD EPYC).", "r²SCAN+rVV10 single point on a slab, with a search for lower electronic states, 2 runs (88 to 102 atoms): 112 to 249 s each on 16 vCPUs (AMD EPYC).", "optB88-vdW single point on a slab, with a search for lower electronic states, 2 runs (88 to 102 atoms): 32 to 69 s each on 16 vCPUs (AMD EPYC).", "RPBE single point on a slab, with a search for lower electronic states, 2 runs (88 to 102 atoms): 34 to 51 s each on 16 vCPUs (AMD EPYC).", "rev-vdW-DF2 force constants of an adsorbate by finite differences in the DFT code, 3 runs (102 atoms): 890 to 953 s each on 16 vCPUs (AMD EPYC)."]}